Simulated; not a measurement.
{"formula": "Mo2N", "space_group": "I4_1/amd", "property": "shifts of the vibrations at Γ with pressure", "method": {"name": "harmonic modes at Γ, from force constants by perturbation theory in r²SCAN, in cells with 2% less and more volume, with the shape and atoms relaxed", "program": "The DFT code, with our own scripts for the modes and their slopes", "known_error": "In our only test on a metal, Sb, the slope was nearly twice the measured one, while in 14 insulators without moments, half of 62 measured slopes, all under 10 cm⁻¹ per GPa, were met within 0.4."}, "notes": ["A Grüneisen parameter is −d ln ν/d ln V, and a slope is that times the frequency over the bulk modulus, both at zero pressure and 0 K.", "In our tests, two codes' Grüneisen parameters differed by up to 0.15 for lines above 170 cm⁻¹, and mostly by up to 0.4 for those from 90 to 150, and none under 90 was compared. For a line near 90 cm⁻¹ that pressure softens fast, they were −5.9 and −4.4.", "The k-points can move a metal's low modes far: in our tests a denser mesh raised one by half in one metal, and made a large imaginary one real in another.", "Wavevectors q are in the reciprocal axes of the conventional cell.", "The remaining notes are on the crystal's structure and ground state.", "A real form can lie above another if it is made at high pressure or temperature. DFT can also misrank two forms, as r²SCAN puts rutile above anatase, and hcp Co above bcc."], "caution": "Some of these results are doubtful; see the notes after them.", "values": {"highest_mode_slope_cm-1_per_GPa": 3.2, "highest_mode_gruneisen_parameter": 1.61, "least_gruneisen_parameter_of_modes_from_50_cm-1": 0.72, "modes": [{"frequency_cm-1": 62, "symmetry": "B1g", "allowed_in": "Raman", "gruneisen_parameter": 28.3, "slope_cm-1_per_GPa": 5.5, "kinetic_energy_and_motion": "Mo 92%"}, {"frequency_cm-1": 108, "symmetry": "Eg", "allowed_in": "Raman", "gruneisen_parameter": 7.1, "slope_cm-1_per_GPa": 2.5, "kinetic_energy_and_motion": "Mo 99%"}, {"frequency_cm-1": 177, "symmetry": "Eu", "allowed_in": "infrared", "gruneisen_parameter": 2.12, "slope_cm-1_per_GPa": 1.2, "kinetic_energy_and_motion": "Mo 92%"}, {"frequency_cm-1": 179, "symmetry": "Eg", "allowed_in": "Raman", "gruneisen_parameter": 0.72, "slope_cm-1_per_GPa": 0.4, "kinetic_energy_and_motion": "Mo 87%"}, {"frequency_cm-1": 220, "symmetry": "B2u", "allowed_in": "neither Raman nor infrared", "gruneisen_parameter": 2.02, "slope_cm-1_per_GPa": 1.4, "kinetic_energy_and_motion": "Mo 100%"}, {"frequency_cm-1": 222, "symmetry": "A1g", "allowed_in": "Raman", "gruneisen_parameter": 2.52, "slope_cm-1_per_GPa": 1.8, "kinetic_energy_and_motion": "Mo 100%"}, {"frequency_cm-1": 370, "symmetry": "Eg", "allowed_in": "Raman", "gruneisen_parameter": 3.05, "slope_cm-1_per_GPa": 3.6, "kinetic_energy_and_motion": "N 85%; stretches Mo–N"}, {"frequency_cm-1": 370, "symmetry": "Eu", "allowed_in": "infrared", "gruneisen_parameter": 3.79, "slope_cm-1_per_GPa": 4.5, "kinetic_energy_and_motion": "N 85%; stretches Mo–N"}, {"frequency_cm-1": 590, "symmetry": "B1g", "allowed_in": "Raman", "gruneisen_parameter": 1.71, "slope_cm-1_per_GPa": 3.2, "kinetic_energy_and_motion": "N 92%; stretches Mo–N"}, {"frequency_cm-1": 629, "symmetry": "A2u", "allowed_in": "infrared", "gruneisen_parameter": 1.61, "slope_cm-1_per_GPa": 3.2, "kinetic_energy_and_motion": "N 93%; stretches Mo–N"}], "bulk_modulus_GPa": 315, "percent_change_of_axes_for_1_percent_of_volume": {"a": 0.29, "c": 0.43}}, "measured": ["Measured on Mo2N (phase not stated): bulk modulus 301 GPa."], "structure": {"origin_choice": 2, "cell": {"a": 4.256, "c": 7.92}, "sites": [["Mo", "8e", 0, 0.25, 0.1389], ["N", "4a", 0, 0.75, 0.125]], "relaxed_in": "r²SCAN", "starting_structure": "a measured one from the Crystallography Open Database"}, "ground_state": {"method": "r²SCAN", "program": "dft", "energy_above_hull_meV_per_atom": 44, "magnetic_order": "none"}, "notes_on_the_results": {"notes": ["The line at 62 cm⁻¹ would turn imaginary within the range of volume, so its slope holds only close to the relaxed crystal.", "If it's really a metal, free electrons largely hide the infrared lines.", "Its harmonic spectrum, by frozen waves, has a mode of 56i cm⁻¹ at q = (1/2, 1/2, 0), so the crystal may distort at 0 K, and all of this is for the undistorted structure.", "The remaining notes are on the crystal's structure and ground state.", "Another structure of this formula, one built by analogy with a form of Tc₂N, in space group P6_3/mmc, lies 25 meV per atom below the crystal."]}, "run_times": {"this_property": ["r²SCAN relaxation in a fixed cell, 7 runs (6 atoms, 1,152 k-points): from 3 s (1 step) to 17 s (3 steps) on 16 vCPUs (AMD EPYC), summing to 45 s.", "r²SCAN DFPT Γ-point phonons with their ground state, 3 runs (6 atoms, 1,152 k-points): 77 s to 2.5 min each on 16 vCPUs (AMD EPYC), summing to 5.6 min.", "Together these used 1.7 vCPU-hours."]}}